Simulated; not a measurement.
{"material": "amorphous Zn₀.₉Si₀.₁O₁.₁ on GaN", "family": "amorphous insulators on GaN and silicon carbide", "design": {"channel": "GaN", "host": "Zn", "guest": "Si", "share": 0.1, "nitrogen": 0}, "what": "one periodic stack of amorphous Zn₀.₉Si₀.₁O₁.₁ and GaN(0001), with two interfaces", "formula": "Ga120Zn62H18N120O85Si7", "method": "Quenched from the melt with the learned potential PET-MAD, and partly relaxed in r²SCAN with the channel's inner planes held. The barriers use this stack's line-up, HSE06 edges for the channel, and dielectric-dependent PBE0 edges for the vibrating glass. The channel is two mirrored halves, whose backs are capped with hydrogen and face each other across a gap.", "check_against_measurements": {"summary": "Barriers for holes were compared with 18 photoemission values from three groups, mostly of simple oxides on GaN. A change of insulator within one group's values was 0.63 eV off, against 1.03 eV for predicting no change, but among the metal oxides alone it was hardly better than predicting no change. Barriers for electrons failed the same check (1.6 eV off, no better than no change), and oxynitrides, the interface's own dipole and the other properties are unchecked.", "properties": {"barrier for holes": {"bar": "missed, with an error in a change of 0.63 eV, where 0.5 was allowed and predicting no change gives 1.03", "least_change_taken_as_resolved": "0.65 eV"}}, "failed": {"barrier for electrons": "an error in a change of 1.63 eV, against a bar of 0.50 and 1.60 for predicting no change"}}, "known_limit": "Against 12 measured cases on GaN and SiC, ten of this method's conduction edges were within about 0.8 eV, as often high as low. MgO's was about 3 eV too low, and that of an oxide of Al and Ti 1.5 eV too high. So a change in the barrier for electrons between insulators was no better than predicting none.", "caveats": ["By our own rule, a cell is partly crystallised if its cations' strongest Bragg peak is over half a perfect crystal's. Glassy ones have 0.15 to 0.4 of it, and some lie between.", "The hybrid's gaps of these glasses can miss those of real films by about 2 eV either way. Silica's is 9.9 eV against a measured 8.9 (Afanas'ev and Stesmans, 2000), and MgO's barriers on GaN are 2.3 eV for holes and 0.1 for electrons, against a measured 1.2 and 2.8 (Supardan and colleagues, 2019)."], "against_photoemission": "This very pair wasn't compared. In the check's ZnO on GaN, the barrier for holes is 0.71 eV below one group's measured value. This design may miss by another amount.", "quench_ps": 13.8, "partly_crystallised": false, "strongest_bragg_peak_of_the_cations": 0.289, "barriers_ev": {"electrons": -0.193, "holes": 0.787}, "r2scan_gap_at_one_k_point_ev": 1.7, "largest_force_left_ev_angstrom": 0.068, "structure_from_learned_potential": {"lattice_angstrom": [[9.567, 5.524, 0.0], [-9.567, 5.524, 0.0], [0.0, 0.0, 50.673]], "sites_fractional": [["Ga", 0.0013, 0.4992, 0.554], ["Ga", 0.1679, 0.8372, 0.5522], ["Ga", 0.9984, 0.0055, 0.5527], ["Ga", 0.1725, 0.3385, 0.5532], ["Ga", 0.3366, 0.6719, 0.5522], ["Ga", 0.3342, 0.1647, 0.5525], ["Ga", 0.501, 0.5011, 0.5541], ["Ga", 0.6653, 0.828, 0.5522], ["Ga", 0.5029, 0.0014, 0.553], ["Ga", 0.6701, 0.3369, 0.555], ["Ga", 0.835, 0.6692, 0.5538], ["Ga", 0.8316, 0.1635, 0.5519], ["N", 0.1653, 0.6671, 0.541], ["N", 0.3363, 0.9997, 0.5402], ["N", 0.1675, 0.1692, 0.5409], ["N", 0.3373, 0.5046, 0.5405], ["N", 0.5025, 0.8369, 0.54], ["N", 0.5027, 0.3346, 0.5416], ["N", 0.6681, 0.6623, 0.5404], ["N", 0.8305, 0.9977, 0.5399], ["N", 0.6678, 0.1699, 0.5411], ["N", 0.837, 0.503, 0.5417], ["N", 0.0, 0.8379, 0.5413], ["N", 0.0011, 0.3327, 0.5416], ["Ga", 0.1663, 0.6664, 0.5024], ["Ga", 0.334, 0.9999, 0.502], ["Ga", 0.1668, 0.167, 0.5023], ["Ga", 0.3344, 0.5007, 0.5022], ["Ga", 0.5004, 0.834, 0.502], ["Ga", 0.501, 0.334, 0.5028], ["Ga", 0.6667, 0.6655, 0.5022], ["Ga", 0.8328, 0.9994, 0.5018], ["Ga", 0.6664, 0.1674, 0.5025], ["Ga", 0.8337, 0.5003, 0.5028], ["Ga", 0.9995, 0.8336, 0.5025], ["Ga", 0.0005, 0.3337, 0.5025], ["N", 0.0, 0.5, 0.4898], ["N", 0.1667, 0.8333, 0.4898], ["N", 0.0, 0.0, 0.4898], ["N", 0.1667, 0.3333, 0.4898], ["N", 0.3333, 0.6667, 0.4898], ["N", 0.3333, 0.1667, 0.4898], ["N", 0.5, 0.5, 0.4898], ["N", 0.6667, 0.8333, 0.4898], ["N", 0.5, 0.0, 0.4898], ["N", 0.6667, 0.3333, 0.4898], ["N", 0.8333, 0.6667, 0.4898], ["N", 0.8333, 0.1667, 0.4898], ["Ga", 0.0, 0.5, 0.4512], ["Ga", 0.1667, 0.8333, 0.4512], ["Ga", 0.0, 0.0, 0.4512], ["Ga", 0.1667, 0.3333, 0.4512], ["Ga", 0.3333, 0.6667, 0.4512], ["Ga", 0.3333, 0.1667, 0.4512], ["Ga", 0.5, 0.5, 0.4512], ["Ga", 0.6667, 0.8333, 0.4512], ["Ga", 0.5, 0.0, 0.4512], ["Ga", 0.6667, 0.3333, 0.4512], ["Ga", 0.8333, 0.6667, 0.4512], ["Ga", 0.8333, 0.1667, 0.4512], ["N", 0.1667, 0.6667, 0.4386], ["N", 0.3333, 1.0, 0.4386], ["N", 0.1667, 0.1667, 0.4386], ["N", 0.3333, 0.5, 0.4386], ["N", 0.5, 0.8333, 0.4386], ["N", 0.5, 0.3333, 0.4386], ["N", 0.6667, 0.6667, 0.4386], ["N", 0.8333, 1.0, 0.4386], ["N", 0.6667, 0.1667, 0.4386], ["N", 0.8333, 0.5, 0.4386], ["N", 0.0, 0.8333, 0.4386], ["N", 1.0, 0.3333, 0.4386], ["Ga", 0.1667, 0.6667, 0.3999], ["Ga", 0.3333, 1.0, 0.3999], ["Ga", 0.1667, 0.1667, 0.3999], ["Ga", 0.3333, 0.5, 0.3999], ["Ga", 0.5, 0.8333, 0.3999], ["Ga", 0.5, 0.3333, 0.3999], ["Ga", 0.6667, 0.6667, 0.3999], ["Ga", 0.8333, 1.0, 0.3999], ["Ga", 0.6667, 0.1667, 0.3999], ["Ga", 0.8333, 0.5, 0.3999], ["Ga", 0.0, 0.8333, 0.3999], ["Ga", 1.0, 0.3333, 0.3999], ["N", 0.0, 0.5, 0.3873], ["N", 0.1667, 0.8333, 0.3873], ["N", 0.0, 0.0, 0.3873], ["N", 0.1667, 0.3333, 0.3873], ["N", 0.3333, 0.6667, 0.3873], ["N", 0.3333, 0.1667, 0.3873], ["N", 0.5, 0.5, 0.3873], ["N", 0.6667, 0.8333, 0.3873], ["N", 0.5, 0.0, 0.3873], ["N", 0.6667, 0.3333, 0.3873], ["N", 0.8333, 0.6667, 0.3873], ["N", 0.8333, 0.1667, 0.3873], ["Ga", 0.0, 0.5, 0.3487], ["Ga", 0.1667, 0.8333, 0.3487], ["Ga", 0.0, 0.0, 0.3487], ["Ga", 0.1667, 0.3333, 0.3487], ["Ga", 0.3333, 0.6667, 0.3487], ["Ga", 0.3333, 0.1667, 0.3487], ["Ga", 0.5, 0.5, 0.3487], ["Ga", 0.6667, 0.8333, 0.3487], ["Ga", 0.5, 0.0, 0.3487], ["Ga", 0.6667, 0.3333, 0.3487], ["Ga", 0.8333, 0.6667, 0.3487], ["Ga", 0.8333, 0.1667, 0.3487], ["N", 0.1667, 0.6667, 0.336], ["N", 0.3333, 1.0, 0.336], ["N", 0.1667, 0.1667, 0.336], ["N", 0.3333, 0.5, 0.336], ["N", 0.5, 0.8333, 0.336], ["N", 0.5, 0.3333, 0.336], ["N", 0.6667, 0.6667, 0.336], ["N", 0.8333, 1.0, 0.336], ["N", 0.6667, 0.1667, 0.336], ["N", 0.8333, 0.5, 0.336], ["N", 0.0, 0.8333, 0.336], ["N", 1.0, 0.3333, 0.336], ["H", 0.3333, 1.0, 0.3159], ["H", 0.1667, 0.1667, 0.3159], ["H", 0.3333, 0.5, 0.3159], ["H", 0.5, 0.8333, 0.3159], ["H", 0.6667, 0.6667, 0.3159], ["H", 0.6667, 0.1667, 0.3159], ["H", 0.8333, 0.5, 0.3159], ["H", 0.0, 0.8333, 0.3159], ["H", 1.0, 0.3333, 0.3159], ["Ga", 0.0032, 0.5007, 0.9989], ["Ga", 0.1617, 0.8348, 0.0005], ["Ga", 0.9922, 0.9964, 0.9984], ["Ga", 0.1632, 0.3271, 0.9974], ["Ga", 0.331, 0.6647, 0.0008], ["Ga", 0.3306, 0.165, 0.9999], ["Ga", 0.4958, 0.5008, 0.9984], ["Ga", 0.6616, 0.8336, 0.0009], ["Ga", 0.4946, 0.0011, 0.001], ["Ga", 0.6623, 0.3305, 0.9992], ["Ga", 0.8289, 0.6675, 0.9991], ["Ga", 0.8327, 0.1693, 0.0002], ["N", 0.1651, 0.6674, 0.0127], ["N", 0.3294, 0.0005, 0.0135], ["N", 0.1619, 0.1623, 0.0119], ["N", 0.3287, 0.4957, 0.012], ["N", 0.4953, 0.8337, 0.013], ["N", 0.4983, 0.3348, 0.0115], ["N", 0.6614, 0.6652, 0.0123], ["N", 0.8294, 1.0, 0.0128], ["N", 0.6637, 0.1676, 0.0128], ["N", 0.8316, 0.4982, 0.0112], ["N", 0.9929, 0.832, 0.0125], ["N", 0.0023, 0.3349, 0.012], ["Ga", 0.1663, 0.6667, 0.0511], ["Ga", 0.3328, 0.0002, 0.0515], ["Ga", 0.1657, 0.1661, 0.0505], ["Ga", 0.3326, 0.4987, 0.0506], ["Ga", 0.4995, 0.8334, 0.0514], ["Ga", 0.5, 0.3338, 0.0506], ["Ga", 0.666, 0.6661, 0.0509], ["Ga", 0.8335, 0.0001, 0.051], ["Ga", 0.6667, 0.1671, 0.0512], ["Ga", 0.8334, 0.4998, 0.0504], ["Ga", 0.9988, 0.8335, 0.0509], ["Ga", 0.0012, 0.334, 0.0506], ["N", 0.0, 0.5, 0.0639], ["N", 0.1667, 0.8333, 0.0639], ["N", 0.0, 0.0, 0.0639], ["N", 0.1667, 0.3333, 0.0639], ["N", 0.3333, 0.6667, 0.0639], ["N", 0.3333, 0.1667, 0.0639], ["N", 0.5, 0.5, 0.0639], ["N", 0.6667, 0.8333, 0.0639], ["N", 0.5, 0.0, 0.0639], ["N", 0.6667, 0.3333, 0.0639], ["N", 0.8333, 0.6667, 0.0639], ["N", 0.8333, 0.1667, 0.0639], ["Ga", 0.0, 0.5, 0.1025], ["Ga", 0.1667, 0.8333, 0.1025], ["Ga", 0.0, 0.0, 0.1025], ["Ga", 0.1667, 0.3333, 0.1025], ["Ga", 0.3333, 0.6667, 0.1025], ["Ga", 0.3333, 0.1667, 0.1025], ["Ga", 0.5, 0.5, 0.1025], ["Ga", 0.6667, 0.8333, 0.1025], ["Ga", 0.5, 0.0, 0.1025], ["Ga", 0.6667, 0.3333, 0.1025], ["Ga", 0.8333, 0.6667, 0.1025], ["Ga", 0.8333, 0.1667, 0.1025], ["N", 0.1667, 0.6667, 0.1151], ["N", 0.3333, 1.0, 0.1151], ["N", 0.1667, 0.1667, 0.1151], ["N", 0.3333, 0.5, 0.1151], ["N", 0.5, 0.8333, 0.1151], ["N", 0.5, 0.3333, 0.1151], ["N", 0.6667, 0.6667, 0.1151], ["N", 0.8333, 1.0, 0.1151], ["N", 0.6667, 0.1667, 0.1151], ["N", 0.8333, 0.5, 0.1151], ["N", 0.0, 0.8333, 0.1151], ["N", 1.0, 0.3333, 0.1151], ["Ga", 0.1667, 0.6667, 0.1538], ["Ga", 0.3333, 1.0, 0.1538], ["Ga", 0.1667, 0.1667, 0.1538], ["Ga", 0.3333, 0.5, 0.1538], ["Ga", 0.5, 0.8333, 0.1538], ["Ga", 0.5, 0.3333, 0.1538], ["Ga", 0.6667, 0.6667, 0.1538], ["Ga", 0.8333, 1.0, 0.1538], ["Ga", 0.6667, 0.1667, 0.1538], ["Ga", 0.8333, 0.5, 0.1538], ["Ga", 0.0, 0.8333, 0.1538], ["Ga", 1.0, 0.3333, 0.1538], ["N", 0.0, 0.5, 0.1664], ["N", 0.1667, 0.8333, 0.1664], ["N", 0.0, 0.0, 0.1664], ["N", 0.1667, 0.3333, 0.1664], ["N", 0.3333, 0.6667, 0.1664], ["N", 0.3333, 0.1667, 0.1664], ["N", 0.5, 0.5, 0.1664], ["N", 0.6667, 0.8333, 0.1664], ["N", 0.5, 0.0, 0.1664], ["N", 0.6667, 0.3333, 0.1664], ["N", 0.8333, 0.6667, 0.1664], ["N", 0.8333, 0.1667, 0.1664], ["Ga", 0.0, 0.5, 0.205], ["Ga", 0.1667, 0.8333, 0.205], ["Ga", 0.0, 0.0, 0.205], ["Ga", 0.1667, 0.3333, 0.205], ["Ga", 0.3333, 0.6667, 0.205], ["Ga", 0.3333, 0.1667, 0.205], ["Ga", 0.5, 0.5, 0.205], ["Ga", 0.6667, 0.8333, 0.205], ["Ga", 0.5, 0.0, 0.205], ["Ga", 0.6667, 0.3333, 0.205], ["Ga", 0.8333, 0.6667, 0.205], ["Ga", 0.8333, 0.1667, 0.205], ["N", 0.1667, 0.6667, 0.2176], ["N", 0.3333, 1.0, 0.2176], ["N", 0.1667, 0.1667, 0.2176], ["N", 0.3333, 0.5, 0.2176], ["N", 0.5, 0.8333, 0.2176], ["N", 0.5, 0.3333, 0.2176], ["N", 0.6667, 0.6667, 0.2176], ["N", 0.8333, 1.0, 0.2176], ["N", 0.6667, 0.1667, 0.2176], ["N", 0.8333, 0.5, 0.2176], ["N", 0.0, 0.8333, 0.2176], ["N", 1.0, 0.3333, 0.2176], ["H", 0.3333, 1.0, 0.2378], ["H", 0.1667, 0.1667, 0.2378], ["H", 0.3333, 0.5, 0.2378], ["H", 0.5, 0.8333, 0.2378], ["H", 0.6667, 0.6667, 0.2378], ["H", 0.6667, 0.1667, 0.2378], ["H", 0.8333, 0.5, 0.2378], ["H", 0.0, 0.8333, 0.2378], ["H", 1.0, 0.3333, 0.2378], ["O", 0.4689, 0.7939, 0.874], ["Zn", 0.3112, 0.9882, 0.9451], ["Zn", 0.7446, 0.5492, 0.8021], ["O", 0.1535, 0.4639, 0.7189], ["O", 0.3249, 0.8282, 0.9253], ["O", 0.3149, 0.712, 0.683], ["Zn", 0.4895, 0.3343, 0.9463], ["Zn", 0.6596, 0.8072, 0.6575], ["O", 0.9148, 0.22, 0.7261], ["O", 0.2511, 0.531, 0.6396], ["Zn", 0.2139, 0.6838, 0.7467], ["O", 0.2423, 0.2766, 0.7474], ["O", 0.5106, 0.2445, 0.8294], ["Zn", 0.3639, 0.3482, 0.7197], ["Zn", 0.3115, 0.8876, 0.6965], ["Zn", 0.7609, 0.1842, 0.7522], ["Zn", 0.3081, 0.2063, 0.8905], ["Zn", 0.156, 0.1336, 0.9477], ["Zn", 0.798, 0.475, 0.6737], ["O", 0.8045, 0.6477, 0.9627], ["Zn", 0.999, 0.8533, 0.6053], ["O", 0.0117, 0.5207, 0.9618], ["O", 0.4486, 0.9868, 0.7822], ["O", 0.8423, 0.4527, 0.8125], ["Zn", 0.1566, 0.718, 0.8412], ["Zn", 0.2999, 0.4912, 0.9465], ["O", 0.817, 0.612, 0.7023], ["Zn", 0.2404, 0.587, 0.8029], ["Zn", 0.9436, 0.404, 0.8426], ["O", 0.0725, 0.9227, 0.6387], ["O", 0.978, 0.1394, 0.8308], ["O", 0.5006, 0.0506, 0.6856], ["O", 0.9852, 0.1978, 0.6277], ["O", 0.2281, 0.0615, 0.8614], ["Zn", 0.536, 0.8563, 0.606], ["O", 0.5968, 0.3232, 0.6667], ["Zn", 0.6649, 0.6788, 0.9472], ["Zn", 0.6088, 0.8544, 0.9011], ["O", 0.9771, 0.0026, 0.962], ["Zn", 0.1555, 0.1607, 0.8386], ["O", 0.848, 0.8399, 0.7306], ["Zn", 0.9736, 0.8093, 0.7109], ["Zn", 0.3476, 0.5821, 0.7041], ["O", 0.586, 0.376, 0.7779], ["Zn", 0.8337, 0.8574, 0.7725], ["Zn", 0.167, 0.6819, 0.6034], ["O", 0.9711, 0.0079, 0.5896], ["O", 0.82, 0.1382, 0.5886], ["Zn", 0.0643, 0.7841, 0.7804], ["Zn", 0.1763, 0.6913, 0.9504], ["O", 0.1441, 0.7443, 0.8776], ["Zn", 0.3413, 0.9995, 0.6063], ["Zn", 0.4882, 0.8476, 0.948], ["O", 0.9157, 0.4241, 0.6968], ["O", 0.4778, 0.7846, 0.6408], ["Zn", 0.5231, 0.7745, 0.7503], ["Zn", 0.665, 0.1517, 0.9485], ["O", 0.7001, 0.344, 0.591], ["Zn", 0.9793, 0.5037, 0.7857], ["Zn", 0.0555, 0.7553, 0.6564], ["Zn", 0.0532, 0.3717, 0.6102], ["O", 0.0223, 0.6179, 0.7526], ["Zn", 0.8367, 0.4999, 0.9545], ["O", 0.1314, 0.6886, 0.8039], ["O", 0.9534, 0.0586, 0.7686], ["Si", 0.3654, 0.9968, 0.7574], ["Zn", 0.8789, 0.5142, 0.7269], ["O", 0.3369, 0.69, 0.5885], ["O", 0.4512, 0.1574, 0.7446], ["Zn", 0.5023, 0.4362, 0.6609], ["O", 0.291, 0.5339, 0.9045], ["O", 0.0237, 0.2764, 0.6784], ["O", 0.3321, 0.6619, 0.9638], ["O", 0.5575, 0.4208, 0.7271], ["O", 0.2107, 0.0514, 0.9164], ["O", 0.3611, 0.8886, 0.8382], ["Zn", 0.6151, 0.9871, 0.7031], ["O", 0.0816, 0.3993, 0.7863], ["Zn", 0.8598, 0.0212, 0.7309], ["O", 0.338, 0.1658, 0.9631], ["O", 0.1654, 0.8457, 0.5889], ["O", 0.7714, 0.9513, 0.6276], ["O", 0.4084, 0.6852, 0.8253], ["O", 0.3261, 0.1471, 0.5881], ["Zn", 0.9603, 0.196, 0.7951], ["O", 0.489, 0.5026, 0.9608], ["O", 0.1584, 0.8417, 0.9649], ["O", 0.8312, 0.1775, 0.9644], ["Zn", 0.8449, 0.1254, 0.6597], ["O", 0.762, 0.1681, 0.7906], ["O", 0.6748, 0.0061, 0.9237], ["O", 0.7303, 0.3348, 0.7417], ["O", 0.1978, 0.3615, 0.5895], ["O", 0.177, 0.3143, 0.9609], ["O", 0.6269, 0.699, 0.9106], ["O", 0.2237, 0.7568, 0.6382], ["Zn", 0.8161, 0.0086, 0.9493], ["O", 0.684, 0.1628, 0.645], ["Zn", 0.1696, 0.9121, 0.8906], ["Zn", 0.6648, 0.656, 0.6087], ["O", 0.2371, 0.1804, 0.8039], ["Zn", 0.3337, 0.3017, 0.6044], ["Zn", 0.23, 0.0906, 0.6456], ["Zn", 0.7998, 0.0896, 0.8431], ["Si", 0.0025, 0.3476, 0.7053], ["Zn", 0.476, 0.3941, 0.844], ["O", 0.6404, 0.8145, 0.7818], ["Zn", 0.2321, 0.4638, 0.8684], ["Zn", 0.4219, 0.2744, 0.7966], ["O", 0.8733, 0.7251, 0.7868], ["Zn", 0.2016, 0.3535, 0.6618], ["O", 0.3097, 0.2871, 0.6419], ["O", 0.6599, 0.9863, 0.739], ["O", 0.3628, 0.4286, 0.6866], ["Zn", 0.6743, 0.6416, 0.7179], ["O", 0.4892, 0.0106, 0.9644], ["Zn", 0.4675, 0.5272, 0.9043], ["O", 0.7425, 0.9629, 0.6816], ["O", 0.6177, 0.6223, 0.6453], ["O", 0.3287, 0.6261, 0.7644], ["Zn", 0.8383, 0.5074, 0.6098], ["Si", 0.5802, 0.3217, 0.7478], ["Zn", 0.6884, 0.2579, 0.8171], ["O", 0.3435, 0.8782, 0.7345], ["O", 0.5957, 0.5447, 0.8227], ["Zn", 0.3586, 0.5478, 0.6064], ["O", 0.6378, 0.7883, 0.587], ["Zn", 0.6095, 0.9731, 0.7918], ["O", 0.531, 0.6872, 0.7182], ["O", 0.4884, 0.4918, 0.5912], ["O", 0.5107, 0.0057, 0.5904], ["O", 0.9061, 0.5778, 0.6435], ["Si", 0.3173, 0.6961, 0.6513], ["O", 0.2039, 0.962, 0.764], ["O", 0.3017, 0.3392, 0.8604], ["Si", 0.4671, 0.8296, 0.843], ["O", 0.6496, 0.8318, 0.9643], ["Si", 0.5487, 0.1582, 0.6601], ["O", 0.1354, 0.5165, 0.8445], ["Zn", 0.5673, 0.6837, 0.8094], ["Zn", 0.2858, 0.7126, 0.8951], ["Zn", 0.1507, 0.1111, 0.7695], ["O", 0.6597, 0.3269, 0.9601], ["Zn", 0.6733, 0.175, 0.6071], ["O", 0.1253, 0.8459, 0.6901], ["Si", 0.8863, 0.0642, 0.6084], ["Zn", 0.1973, 0.4157, 0.7561], ["O", 0.4115, 0.0918, 0.6405], ["O", 0.8398, 0.6762, 0.5912], ["Zn", 0.3728, 0.0628, 0.8402], ["O", 0.7782, 0.2439, 0.8499], ["O", 0.458, 0.3541, 0.9091], ["O", 0.6242, 0.9337, 0.8317], ["O", 0.0118, 0.5013, 0.5918]]}, "structure_after_r2scan": {"lattice_angstrom": [[9.567, 5.524, 0.0], [-9.567, 5.524, 0.0], [0.0, 0.0, 50.673]], "sites_fractional": [["Ga", 0.0018, 0.498, 0.5548], ["Ga", 0.1684, 0.8367, 0.5528], ["Ga", 0.9988, 0.0049, 0.5532], ["Ga", 0.173, 0.3379, 0.5539], ["Ga", 0.3369, 0.6713, 0.5526], ["Ga", 0.3348, 0.1637, 0.5532], ["Ga", 0.5013, 0.4997, 0.5545], ["Ga", 0.6653, 0.8261, 0.5527], ["Ga", 0.504, 0.0007, 0.5535], ["Ga", 0.6709, 0.3363, 0.5555], ["Ga", 0.8357, 0.668, 0.5544], ["Ga", 0.8321, 0.1626, 0.5523], ["N", 0.1654, 0.6664, 0.5413], ["N", 0.337, 0.999, 0.5405], ["N", 0.1682, 0.1686, 0.5413], ["N", 0.3377, 0.5039, 0.5408], ["N", 0.5033, 0.8362, 0.5402], ["N", 0.503, 0.3335, 0.5419], ["N", 0.6688, 0.661, 0.5406], ["N", 0.8308, 0.9965, 0.5402], ["N", 0.6686, 0.1695, 0.5414], ["N", 0.8379, 0.5022, 0.542], ["N", 0.0006, 0.8375, 0.5417], ["N", 0.0016, 0.332, 0.5419], ["Ga", 0.1662, 0.6663, 0.5026], ["Ga", 0.3342, 1.0, 0.5022], ["Ga", 0.1669, 0.1671, 0.5026], ["Ga", 0.3345, 0.5006, 0.5025], ["Ga", 0.5005, 0.8341, 0.5021], ["Ga", 0.5011, 0.334, 0.5031], ["Ga", 0.6668, 0.6653, 0.5024], ["Ga", 0.8328, 0.9992, 0.502], ["Ga", 0.6665, 0.1674, 0.5026], ["Ga", 0.8338, 0.5003, 0.5031], ["Ga", 0.9995, 0.8337, 0.5027], ["Ga", 0.0006, 0.3337, 0.5028], ["N", 0.0, 0.5, 0.4898], ["N", 0.1667, 0.8333, 0.4898], ["N", 0.0, 0.0, 0.4898], ["N", 0.1667, 0.3333, 0.4898], ["N", 0.3333, 0.6667, 0.4898], ["N", 0.3333, 0.1667, 0.4898], ["N", 0.5, 0.5, 0.4898], ["N", 0.6667, 0.8333, 0.4898], ["N", 0.5, 0.0, 0.4898], ["N", 0.6667, 0.3333, 0.4898], ["N", 0.8333, 0.6667, 0.4898], ["N", 0.8333, 0.1667, 0.4898], ["Ga", 0.0, 0.5, 0.4512], ["Ga", 0.1667, 0.8333, 0.4512], ["Ga", 0.0, 0.0, 0.4512], ["Ga", 0.1667, 0.3333, 0.4512], ["Ga", 0.3333, 0.6667, 0.4512], ["Ga", 0.3333, 0.1667, 0.4512], ["Ga", 0.5, 0.5, 0.4512], ["Ga", 0.6667, 0.8333, 0.4512], ["Ga", 0.5, 0.0, 0.4512], ["Ga", 0.6667, 0.3333, 0.4512], ["Ga", 0.8333, 0.6667, 0.4512], ["Ga", 0.8333, 0.1667, 0.4512], ["N", 0.1667, 0.6667, 0.4386], ["N", 0.3333, 1.0, 0.4386], ["N", 0.1667, 0.1667, 0.4386], ["N", 0.3333, 0.5, 0.4386], ["N", 0.5, 0.8333, 0.4386], ["N", 0.5, 0.3333, 0.4386], ["N", 0.6667, 0.6667, 0.4386], ["N", 0.8333, 1.0, 0.4386], ["N", 0.6667, 0.1667, 0.4386], ["N", 0.8333, 0.5, 0.4386], ["N", 0.0, 0.8333, 0.4386], ["N", 1.0, 0.3333, 0.4386], ["Ga", 0.1667, 0.6667, 0.3999], ["Ga", 0.3333, 1.0, 0.3999], ["Ga", 0.1667, 0.1667, 0.3999], ["Ga", 0.3333, 0.5, 0.3999], ["Ga", 0.5, 0.8333, 0.3999], ["Ga", 0.5, 0.3333, 0.3999], ["Ga", 0.6667, 0.6667, 0.3999], ["Ga", 0.8333, 1.0, 0.3999], ["Ga", 0.6667, 0.1667, 0.3999], ["Ga", 0.8333, 0.5, 0.3999], ["Ga", 0.0, 0.8333, 0.3999], ["Ga", 1.0, 0.3333, 0.3999], ["N", 0.0, 0.5, 0.3873], ["N", 0.1667, 0.8333, 0.3873], ["N", 0.0, 0.0, 0.3873], ["N", 0.1667, 0.3333, 0.3873], ["N", 0.3333, 0.6667, 0.3873], ["N", 0.3333, 0.1667, 0.3873], ["N", 0.5, 0.5, 0.3873], ["N", 0.6667, 0.8333, 0.3873], ["N", 0.5, 0.0, 0.3873], ["N", 0.6667, 0.3333, 0.3873], ["N", 0.8333, 0.6667, 0.3873], ["N", 0.8333, 0.1667, 0.3873], ["Ga", 0.0, 0.5, 0.3487], ["Ga", 0.1667, 0.8333, 0.3487], ["Ga", 0.0, 0.0, 0.3487], ["Ga", 0.1667, 0.3333, 0.3487], ["Ga", 0.3333, 0.6667, 0.3487], ["Ga", 0.3333, 0.1667, 0.3487], ["Ga", 0.5, 0.5, 0.3487], ["Ga", 0.6667, 0.8333, 0.3487], ["Ga", 0.5, 0.0, 0.3487], ["Ga", 0.6667, 0.3333, 0.3487], ["Ga", 0.8333, 0.6667, 0.3487], ["Ga", 0.8333, 0.1667, 0.3487], ["N", 0.1667, 0.6667, 0.336], ["N", 0.3333, 1.0, 0.336], ["N", 0.1667, 0.1667, 0.336], ["N", 0.3333, 0.5, 0.336], ["N", 0.5, 0.8333, 0.336], ["N", 0.5, 0.3333, 0.336], ["N", 0.6667, 0.6667, 0.336], ["N", 0.8333, 1.0, 0.336], ["N", 0.6667, 0.1667, 0.336], ["N", 0.8333, 0.5, 0.336], ["N", 0.0, 0.8333, 0.336], ["N", 1.0, 0.3333, 0.336], ["H", 0.3333, 1.0, 0.3159], ["H", 0.1667, 0.1667, 0.3159], ["H", 0.3333, 0.5, 0.3159], ["H", 0.5, 0.8333, 0.3159], ["H", 0.6667, 0.6667, 0.3159], ["H", 0.6667, 0.1667, 0.3159], ["H", 0.8333, 0.5, 0.3159], ["H", 0.0, 0.8333, 0.3159], ["H", 1.0, 0.3333, 0.3159], ["Ga", 0.0053, 0.501, 0.9992], ["Ga", 0.1638, 0.8348, 0.0008], ["Ga", 0.994, 0.9969, 0.9988], ["Ga", 0.1653, 0.3273, 0.9977], ["Ga", 0.3325, 0.6642, 0.0011], ["Ga", 0.3326, 0.1652, 0.0005], ["Ga", 0.4975, 0.5007, 0.9987], ["Ga", 0.6634, 0.8338, 0.0012], ["Ga", 0.4965, 0.001, 0.0012], ["Ga", 0.6643, 0.3301, 0.9995], ["Ga", 0.831, 0.6673, 0.9996], ["Ga", 0.8344, 0.1694, 0.0005], ["N", 0.1669, 0.6675, 0.0129], ["N", 0.3314, 0.0004, 0.0137], ["N", 0.1637, 0.1624, 0.0121], ["N", 0.3306, 0.4956, 0.0123], ["N", 0.4969, 0.8337, 0.0131], ["N", 0.5006, 0.3351, 0.0118], ["N", 0.6635, 0.6656, 0.0125], ["N", 0.831, 0.0002, 0.013], ["N", 0.6653, 0.1673, 0.013], ["N", 0.8335, 0.4981, 0.0114], ["N", 0.9952, 0.8324, 0.0126], ["N", 0.0041, 0.3351, 0.0121], ["Ga", 0.1665, 0.6667, 0.0512], ["Ga", 0.333, 0.0001, 0.0516], ["Ga", 0.1658, 0.1662, 0.0506], ["Ga", 0.3327, 0.4986, 0.0508], ["Ga", 0.4996, 0.8335, 0.0514], ["Ga", 0.5003, 0.3339, 0.0508], ["Ga", 0.6661, 0.6662, 0.051], ["Ga", 0.8336, 0.0002, 0.0511], ["Ga", 0.6667, 0.1671, 0.0513], ["Ga", 0.8336, 0.4997, 0.0505], ["Ga", 0.9991, 0.8336, 0.051], ["Ga", 0.0015, 0.3341, 0.0507], ["N", 0.0, 0.5, 0.0639], ["N", 0.1667, 0.8333, 0.0639], ["N", 0.0, 0.0, 0.0639], ["N", 0.1667, 0.3333, 0.0639], ["N", 0.3333, 0.6667, 0.0639], ["N", 0.3333, 0.1667, 0.0639], ["N", 0.5, 0.5, 0.0639], ["N", 0.6667, 0.8333, 0.0639], ["N", 0.5, 0.0, 0.0639], ["N", 0.6667, 0.3333, 0.0639], ["N", 0.8333, 0.6667, 0.0639], ["N", 0.8333, 0.1667, 0.0639], ["Ga", 0.0, 0.5, 0.1025], ["Ga", 0.1667, 0.8333, 0.1025], ["Ga", 0.0, 0.0, 0.1025], ["Ga", 0.1667, 0.3333, 0.1025], ["Ga", 0.3333, 0.6667, 0.1025], ["Ga", 0.3333, 0.1667, 0.1025], ["Ga", 0.5, 0.5, 0.1025], ["Ga", 0.6667, 0.8333, 0.1025], ["Ga", 0.5, 0.0, 0.1025], ["Ga", 0.6667, 0.3333, 0.1025], ["Ga", 0.8333, 0.6667, 0.1025], ["Ga", 0.8333, 0.1667, 0.1025], ["N", 0.1667, 0.6667, 0.1151], ["N", 0.3333, 1.0, 0.1151], ["N", 0.1667, 0.1667, 0.1151], ["N", 0.3333, 0.5, 0.1151], ["N", 0.5, 0.8333, 0.1151], ["N", 0.5, 0.3333, 0.1151], ["N", 0.6667, 0.6667, 0.1151], ["N", 0.8333, 1.0, 0.1151], ["N", 0.6667, 0.1667, 0.1151], ["N", 0.8333, 0.5, 0.1151], ["N", 0.0, 0.8333, 0.1151], ["N", 1.0, 0.3333, 0.1151], ["Ga", 0.1667, 0.6667, 0.1538], ["Ga", 0.3333, 1.0, 0.1538], ["Ga", 0.1667, 0.1667, 0.1538], ["Ga", 0.3333, 0.5, 0.1538], ["Ga", 0.5, 0.8333, 0.1538], ["Ga", 0.5, 0.3333, 0.1538], ["Ga", 0.6667, 0.6667, 0.1538], ["Ga", 0.8333, 1.0, 0.1538], ["Ga", 0.6667, 0.1667, 0.1538], ["Ga", 0.8333, 0.5, 0.1538], ["Ga", 0.0, 0.8333, 0.1538], ["Ga", 1.0, 0.3333, 0.1538], ["N", 0.0, 0.5, 0.1664], ["N", 0.1667, 0.8333, 0.1664], ["N", 0.0, 0.0, 0.1664], ["N", 0.1667, 0.3333, 0.1664], ["N", 0.3333, 0.6667, 0.1664], ["N", 0.3333, 0.1667, 0.1664], ["N", 0.5, 0.5, 0.1664], ["N", 0.6667, 0.8333, 0.1664], ["N", 0.5, 0.0, 0.1664], ["N", 0.6667, 0.3333, 0.1664], ["N", 0.8333, 0.6667, 0.1664], ["N", 0.8333, 0.1667, 0.1664], ["Ga", 0.0, 0.5, 0.205], ["Ga", 0.1667, 0.8333, 0.205], ["Ga", 0.0, 0.0, 0.205], ["Ga", 0.1667, 0.3333, 0.205], ["Ga", 0.3333, 0.6667, 0.205], ["Ga", 0.3333, 0.1667, 0.205], ["Ga", 0.5, 0.5, 0.205], ["Ga", 0.6667, 0.8333, 0.205], ["Ga", 0.5, 0.0, 0.205], ["Ga", 0.6667, 0.3333, 0.205], ["Ga", 0.8333, 0.6667, 0.205], ["Ga", 0.8333, 0.1667, 0.205], ["N", 0.1667, 0.6667, 0.2176], ["N", 0.3333, 1.0, 0.2176], ["N", 0.1667, 0.1667, 0.2176], ["N", 0.3333, 0.5, 0.2176], ["N", 0.5, 0.8333, 0.2176], ["N", 0.5, 0.3333, 0.2176], ["N", 0.6667, 0.6667, 0.2176], ["N", 0.8333, 1.0, 0.2176], ["N", 0.6667, 0.1667, 0.2176], ["N", 0.8333, 0.5, 0.2176], ["N", 0.0, 0.8333, 0.2176], ["N", 1.0, 0.3333, 0.2176], ["H", 0.3333, 1.0, 0.2378], ["H", 0.1667, 0.1667, 0.2378], ["H", 0.3333, 0.5, 0.2378], ["H", 0.5, 0.8333, 0.2378], ["H", 0.6667, 0.6667, 0.2378], ["H", 0.6667, 0.1667, 0.2378], ["H", 0.8333, 0.5, 0.2378], ["H", 0.0, 0.8333, 0.2378], ["H", 1.0, 0.3333, 0.2378], ["O", 0.4725, 0.7755, 0.8749], ["Zn", 0.3166, 0.9878, 0.9455], ["Zn", 0.7563, 0.5376, 0.8049], ["O", 0.1596, 0.4619, 0.7199], ["O", 0.3312, 0.8253, 0.9253], ["O", 0.3174, 0.7009, 0.6831], ["Zn", 0.4938, 0.3331, 0.9471], ["Zn", 0.66, 0.8009, 0.6576], ["O", 0.9269, 0.216, 0.7288], ["O", 0.2457, 0.519, 0.6398], ["Zn", 0.2118, 0.6611, 0.7431], ["O", 0.2412, 0.2603, 0.7475], ["O", 0.5174, 0.2299, 0.8316], ["Zn", 0.3694, 0.3374, 0.7209], ["Zn", 0.3166, 0.8811, 0.6965], ["Zn", 0.7691, 0.1758, 0.7545], ["Zn", 0.3194, 0.2008, 0.8914], ["Zn", 0.1603, 0.1323, 0.9482], ["Zn", 0.8, 0.4636, 0.6755], ["O", 0.8088, 0.6472, 0.9633], ["Zn", 0.0004, 0.8526, 0.606], ["O", 0.0148, 0.5209, 0.9622], ["O", 0.4514, 0.9589, 0.7826], ["O", 0.8505, 0.4381, 0.8156], ["Zn", 0.1584, 0.6975, 0.844], ["Zn", 0.3049, 0.4893, 0.9462], ["O", 0.8211, 0.6005, 0.7043], ["Zn", 0.2655, 0.6032, 0.7997], ["Zn", 0.9437, 0.3848, 0.847], ["O", 0.0698, 0.9147, 0.64], ["O", 0.9877, 0.1309, 0.8328], ["O", 0.5057, 0.0434, 0.6867], ["O", 0.9818, 0.1955, 0.6285], ["O", 0.2384, 0.0518, 0.863], ["Zn", 0.5429, 0.8586, 0.6067], ["O", 0.5968, 0.3145, 0.6682], ["Zn", 0.6697, 0.6789, 0.9479], ["Zn", 0.6142, 0.8525, 0.9016], ["O", 0.9802, 0.0032, 0.9625], ["Zn", 0.1626, 0.1462, 0.84], ["O", 0.856, 0.8326, 0.7323], ["Zn", 0.9774, 0.7997, 0.7118], ["Zn", 0.358, 0.576, 0.7041], ["O", 0.5932, 0.3636, 0.7804], ["Zn", 0.841, 0.8423, 0.7739], ["Zn", 0.1684, 0.682, 0.6035], ["O", 0.9728, 0.0079, 0.5903], ["O", 0.8181, 0.1347, 0.5889], ["Zn", 0.0719, 0.7668, 0.7818], ["Zn", 0.1803, 0.6896, 0.9501], ["O", 0.1455, 0.7352, 0.88], ["Zn", 0.3457, 0.9991, 0.6067], ["Zn", 0.4907, 0.8441, 0.9483], ["O", 0.917, 0.4127, 0.6987], ["O", 0.4742, 0.7686, 0.6402], ["Zn", 0.5301, 0.7671, 0.7511], ["Zn", 0.668, 0.15, 0.948], ["O", 0.7002, 0.3433, 0.5917], ["Zn", 0.9887, 0.488, 0.7889], ["Zn", 0.0542, 0.7462, 0.6572], ["Zn", 0.0641, 0.3775, 0.6126], ["O", 0.0266, 0.6012, 0.755], ["Zn", 0.8397, 0.4992, 0.9546], ["O", 0.137, 0.6734, 0.8065], ["O", 0.9615, 0.0456, 0.771], ["Si", 0.3704, 0.9782, 0.7583], ["Zn", 0.8811, 0.5029, 0.7293], ["O", 0.337, 0.6889, 0.5888], ["O", 0.4574, 0.1435, 0.7475], ["Zn", 0.505, 0.4287, 0.6609], ["O", 0.303, 0.5277, 0.9064], ["O", 0.0282, 0.2671, 0.6802], ["O", 0.3344, 0.6591, 0.9644], ["O", 0.5606, 0.409, 0.7299], ["O", 0.217, 0.0486, 0.9174], ["O", 0.3662, 0.8718, 0.84], ["Zn", 0.6215, 0.9792, 0.7045], ["O", 0.0951, 0.3901, 0.788], ["Zn", 0.8705, 0.0158, 0.7341], ["O", 0.3419, 0.1652, 0.9639], ["O", 0.1673, 0.8462, 0.5895], ["O", 0.7683, 0.9466, 0.6273], ["O", 0.4134, 0.668, 0.8261], ["O", 0.3285, 0.1459, 0.5889], ["Zn", 0.9743, 0.1881, 0.7968], ["O", 0.4936, 0.5018, 0.9614], ["O", 0.1644, 0.8404, 0.9652], ["O", 0.8324, 0.1759, 0.9649], ["Zn", 0.8485, 0.1202, 0.6607], ["O", 0.7698, 0.1542, 0.793], ["O", 0.6808, 0.0068, 0.9235], ["O", 0.7349, 0.323, 0.744], ["O", 0.1995, 0.3604, 0.5902], ["O", 0.1817, 0.3136, 0.9615], ["O", 0.6379, 0.7002, 0.9113], ["O", 0.2212, 0.747, 0.639], ["Zn", 0.8201, 0.009, 0.9492], ["O", 0.6846, 0.1572, 0.6456], ["Zn", 0.177, 0.9059, 0.8921], ["Zn", 0.6657, 0.6511, 0.6091], ["O", 0.2439, 0.1633, 0.8052], ["Zn", 0.3328, 0.2996, 0.6052], ["Zn", 0.2298, 0.0819, 0.646], ["Zn", 0.8055, 0.0733, 0.8434], ["Si", 0.0077, 0.3399, 0.7069], ["Zn", 0.4853, 0.3824, 0.8454], ["O", 0.6464, 0.7987, 0.7827], ["Zn", 0.24, 0.4491, 0.8703], ["Zn", 0.4291, 0.2554, 0.7985], ["O", 0.8832, 0.7149, 0.7897], ["Zn", 0.2057, 0.3455, 0.6634], ["O", 0.31, 0.2789, 0.6427], ["O", 0.669, 0.9793, 0.7403], ["O", 0.3685, 0.4193, 0.6877], ["Zn", 0.6794, 0.6324, 0.7189], ["O", 0.493, 0.0086, 0.9646], ["Zn", 0.4833, 0.5256, 0.9044], ["O", 0.7432, 0.9553, 0.6815], ["O", 0.6202, 0.6158, 0.6458], ["O", 0.3351, 0.6174, 0.7632], ["Zn", 0.8414, 0.5055, 0.6106], ["Si", 0.5848, 0.3092, 0.7501], ["Zn", 0.6959, 0.2445, 0.8195], ["O", 0.3467, 0.8639, 0.7344], ["O", 0.6121, 0.5389, 0.8264], ["Zn", 0.3639, 0.5502, 0.6064], ["O", 0.6349, 0.7809, 0.5872], ["Zn", 0.6191, 0.9589, 0.7928], ["O", 0.5394, 0.6807, 0.7188], ["O", 0.4889, 0.488, 0.5918], ["O", 0.5131, 0.0045, 0.5909], ["O", 0.9048, 0.5669, 0.645], ["Si", 0.3147, 0.6849, 0.6514], ["O", 0.2109, 0.9458, 0.7657], ["O", 0.3109, 0.3283, 0.8618], ["Si", 0.4719, 0.8122, 0.8439], ["O", 0.6528, 0.8319, 0.9646], ["Si", 0.5498, 0.1503, 0.6611], ["O", 0.1306, 0.5038, 0.8518], ["Zn", 0.5808, 0.6727, 0.8113], ["Zn", 0.2888, 0.7013, 0.8959], ["Zn", 0.1593, 0.0967, 0.7704], ["O", 0.6637, 0.3254, 0.9606], ["Zn", 0.6764, 0.1759, 0.6078], ["O", 0.1283, 0.8354, 0.691], ["Si", 0.8855, 0.0631, 0.6087], ["Zn", 0.201, 0.402, 0.7569], ["O", 0.4101, 0.0812, 0.642], ["O", 0.8423, 0.6742, 0.5919], ["Zn", 0.379, 0.0463, 0.8416], ["O", 0.7776, 0.2219, 0.8527], ["O", 0.4703, 0.351, 0.9097], ["O", 0.6299, 0.9147, 0.8328], ["O", 0.0131, 0.499, 0.5926]]}, "definitions": "The barrier for holes is the channel's valence edge less the insulator's, and that for electrons is the insulator's conduction edge less the channel's. By our own rule, the glass's valence edge passes over one filled level for every 20 anions, which in oxides usually puts it 0.2 to 0.7 eV under the highest, and with nitrogen can put it further. Its conduction edge passes over up to as many empty levels that are spread over fewer than ten atoms.", "run_times": ["r²SCAN and HSE06 on the channel's crystal (4 atoms): 11 s on 16 vCPUs (Intel Xeon).", "melt, quench and vibrations of the glass with PET-MAD, 6 runs (137 atoms): 2,350 to 3,089 s each on 4 vCPUs (AMD EPYC).", "r²SCAN relaxation of the glass in the DFT code, 6 runs (137 atoms): 147 to 1,502 s each on 16 vCPUs (AMD EPYC, Intel Xeon).", "levels of the glass in the DFT code, once with HSE06 and twice with dielectric-dependent PBE0, 6 runs (137 atoms): 474 to 1,198 s each on 16 vCPUs (AMD EPYC, Intel Xeon).", "melt and quench of the insulator on the channel with PET-MAD, 10 runs (322 atoms): 1,281 to 2,316 s each on 16 vCPUs (AMD EPYC).", "r²SCAN relaxation of the stack in the DFT code, 10 runs (412 atoms): 392 to 889 s each on 16 vCPUs (AMD EPYC, Intel Xeon)."]}